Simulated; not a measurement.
{"formula": "MgWO4", "space_group": "P2/c", "property": "the optical frequencies, with the atoms that move in each", "method": {"name": "lattice dynamics at Γ, starting from the crystal as relaxed in B3LYP", "program": "our DFT code", "run_in": "B3LYP", "as_run": ["Our DFT code calculated the vibrations at Γ by perturbation theory in B3LYP, for the relaxed crystal. The force constants come from a coarser k-mesh than usual, and are corrected by the change that r²SCAN shows between the two."], "in_general": "The harmonic frequencies at the zone centre of the primitive cell are calculated in the ground state's own method and magnetic order, for a metal or an insulator. They leave out the longitudinal shift, anharmonicity and the rest of the zone, so they can't show that a crystal is stable. Against 15 or more crystals' measurements, r²SCAN's and HSE06's highest frequency was typically 2 or 3% off, more if soft. Our DFT code gives the force constants, or VASP the forces on displaced atoms, from which our own scripts take them. The scripts impose the crystal's symmetry and the acoustic sum rule, and find the modes."}, "notes": ["Our DFT code calculated the vibrations at Γ by perturbation theory in B3LYP, for the relaxed crystal. The force constants come from a coarser k-mesh than usual, and are corrected by the change that r²SCAN shows between the two."], "structure": {"cell": {"a": 4.714, "b": 5.739, "c": 4.959, "beta": 90.63}, "sites": [["Mg", "2e", 0, 0.1725, 0.25], ["W", "2f", 0.5, 0.682, 0.25], ["O", "4g", 0.2436, 0.1255, 0.6004], ["O", "4g", 0.2857, 0.3915, 0.0626]], "relaxed_in": "B3LYP", "starting_structure": "a measured one from the Crystallography Open Database"}, "values": {"lowest_optical_vibration_at_Γ_in_cm⁻¹": 93, "highest_vibration_at_Γ_without_the_longitudinal_shift_in_cm⁻¹": 919}, "notes_on_the_results": {"notes": ["Optical vibrations at Γ in cm⁻¹, each with the element that has the largest share of its kinetic energy: 93 (89% W), 154 (80% W), 184 (56% W), 192 (70% O), 219 (66% O), 249 (88% Mg), 249 (79% O), 263 (85% Mg), 265 (78% Mg), 278 (64% Mg), 290 (66% O), 299 (89% O), 318 (83% O), 330 (67% Mg), 339 (95% O), 347 (87% O), 350 (58% Mg), 352 (98% O), 374 (80% O), 428 (97% O), 441 (99% O), 452 (96% O), 499 (96% O), 506 (98% O), 542 (99% O), 559 (90% O), 664 (97% O), 670 (96% O), 707 (97% O), 773 (88% O), 801 (91% O), 872 (99% O), 919 (96% O). In a polar crystal these are the transverse frequencies.", "Each element's frequency in cm⁻¹, if one of its atoms moved in every primitive cell, all in step, with the other atoms held, as a root mean square over sites and directions: Mg 284, W 258 and O 522. The root mean square of all the frequencies at Γ, with the three acoustic ones as zero, is 454 cm⁻¹."]}, "run_times": {"this_calculation": ["Our DFT code, B3LYP DFPT Γ-point phonons with their ground state (12 atoms, 36 k-points): 7.3 min on 16 vCPUs (Intel Xeon).", "Our DFT code, r²SCAN DFPT Γ-point phonons with their ground state, 2 runs (12 atoms): 63 s (36 k-points) and 97 s (72 k-points) on 16 vCPUs (Intel Xeon).", "Together these used 2.7 vCPU-hours."]}}